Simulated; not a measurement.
{"formula": "Ra2LuSbO6", "space_group": "Fm-3m", "property": "Mössbauer parameters", "of": {"nucleus": "121Sb"}, "method": {"name": "r²SCAN", "program": "dft", "known_error": "In our tests its isomer shifts missed 16 measured ones by 0.5 mm/s on average, and its quadrupole couplings missed 83 measured ones of various elements, three of them Sb's, by 10% in the median."}, "notes": ["The parameters are for atoms at rest. Velocities are for the γ ray of 37.13 keV.", "The isomer shift is against InSb, from the density at the nucleus by a straight line that is fitted to the measured shifts of 16 sites. In our tests that line put InSb itself at +0.47 mm/s, and not at zero. How well it ranks similar crystals hasn't been tested.", "The values leave out spin–orbit coupling.", "The remaining notes are on the crystal's structure and ground state.", "Nearly all the compounds of Ra from which the hull is built are copies of like elements' compounds, so a missing competing phase is likelier than usual.", "The gap in r²SCAN is typically 20 to 30% too narrow, by our tests."], "structure": {"cell": {"a": 8.456}, "sites": [["Ra", "8c", 0.25, 0.25, 0.25], ["Lu", "4a", 0, 0, 0], ["Sb", "4b", 0.5, 0.5, 0.5], ["O", "24e", 0.2622, 0, 0]], "relaxed_in": "r²SCAN", "starting_structure": "a guess, made by putting other elements into another crystal's structure, with its cell estimated from like compounds, by learned potentials and a fit to DFT's volumes"}, "values": {"sites": {"Sb": {"isomer_shift_mm_per_s": 8.12, "quadrupole_coupling_mm_per_s": 0}}}, "ground_state": {"method": "r²SCAN", "program": "dft", "energy_above_hull_meV_per_atom": 0, "magnetic_order": "none"}, "notes_on_the_results": {"notes": ["By Löwdin's projections, Sb's valence shell holds 0.94 s and 1.79 p electrons. These counts move charge from anions to cations, so they compare only between sites with like neighbours, and to about 0.03 electron. In a few test crystals an s electron was worth about −19 mm/s of shift, and a p electron +1."]}, "run_times": {"this_property": ["r²SCAN single point with electric field gradients (10 atoms, 7×7×7 k-mesh): 11 s on 4 vCPUs (Intel Xeon).", "r²SCAN single point (10 atoms, 7×7×7 k-mesh): 12 s on 4 vCPUs (Intel Xeon).", "Together these used 92 vCPU-seconds."]}}